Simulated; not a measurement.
{"formula": "Hf7ZrO16", "space_group": "P-1", "property": "point defect", "of": {"defect": "N on O's site", "site": ["O", "2i", 0.3895, 0.8528, 0.9837]}, "method": {"name": "HSE06 supercell at one k-point, with the atoms held where r²SCAN left them after a search in PBEsol, and corrected for its size", "program": "VASP 6.6.1, with our DFT code for the band gap and the permittivities, and pydefect 0.10.1 for the correction", "known_error": "Only two deep acceptors' levels were checked, which were 0.06 and 0.13 eV deeper than measured."}, "notes": ["Charges from +3 to −1 were calculated, in a supercell of 96 atoms whose images lie 10.2 Å apart. There, at one mean-value k-point, away from Γ, VASP relaxed 20 defect structures with PBEsol, and then, with r²SCAN, the best at each charge that the defect held. A relaxation stops, often at its first step in the second functional, once it is predicted to gain under 4 meV more in the first or 8 meV in the second, and that gain is counted. One that runs out of steps may have up to 50 meV left. The size correction (after Kumagai and Oba) uses a static permittivity of 15 to 20 by axis. Of three sites it is on the one that is lowest at a charge of −1, by 0.05 and 0.51 eV in PBEsol. Its other charges were started only there, and on another site its levels may differ. Of the 16 sites that O has, only three were calculated.", "The remaining notes are on the crystal's structure and ground state.", "The gap in r²SCAN is typically 20 to 30% too narrow, by our tests."], "caution": "Some of these results are doubtful; see the notes after them.", "values": {"host_band_gap_eV": 5.58, "stable_charges": [3, 1, -1], "further_charges_may_be_stable": true, "transition_levels": [{"charges": "+3/+1", "above_valence_band_eV": 1.29, "below_conduction_band_eV": 4.29}, {"charges": "+1/-1", "above_valence_band_eV": 1.51, "below_conduction_band_eV": 4.08}]}, "structure": {"cell": {"a": 8.501, "b": 8.502, "c": 9.49, "alpha": 110.88, "beta": 108.04, "gamma": 104.81}, "sites": [["Hf", "2i", 0.1248, 0.1172, 0.284], ["Hf", "2i", 0.1249, 0.6171, 0.784], ["Hf", "2i", 0.1667, 0.4087, 0.0337], ["Hf", "2i", 0.166, 0.9085, 0.5341], ["Hf", "2i", 0.3331, 0.091, 0.9659], ["Hf", "2i", 0.3327, 0.59, 0.4655], ["Hf", "2i", 0.375, 0.3833, 0.7161], ["Zr", "2i", 0.3758, 0.8832, 0.2169], ["O", "2i", 0.0886, 0.1317, 0.887], ["O", "2i", 0.0887, 0.6315, 0.387], ["O", "2i", 0.1094, 0.6458, 0.0139], ["O", "2i", 0.1103, 0.1475, 0.5154], ["O", "2i", 0.1317, 0.345, 0.2349], ["O", "2i", 0.1318, 0.8452, 0.7348], ["O", "2i", 0.2442, 0.9525, 0.3635], ["O", "2i", 0.2447, 0.4518, 0.8629], ["O", "2i", 0.2551, 0.0494, 0.1371], ["O", "2i", 0.2552, 0.5479, 0.637], ["O", "2i", 0.3667, 0.1546, 0.7648], ["O", "2i", 0.3678, 0.6529, 0.2649], ["O", "2i", 0.3896, 0.3528, 0.4847], ["O", "2i", 0.3895, 0.8528, 0.9837], ["O", "2i", 0.4098, 0.8668, 0.612], ["O", "2i", 0.4113, 0.368, 0.1122]], "relaxed_in": "r²SCAN", "starting_structure": "an ordered model of a disordered alloy, made by putting other elements into a structure from the Materials Project or the Crystallography Open Database and relaxing it with the learned potential PET-OMat"}, "ground_state": {"method": "r²SCAN", "program": "our DFT code", "energy_above_hull_meV_per_atom": 0, "magnetic_order": "none"}, "notes_on_the_results": {"notes": ["VASP then ran HSE06 on five of the defect's structures and on the perfect cell, with the atoms held. Those are the states that were stable in r²SCAN or might become so, and the hybrid hasn't tested any other charge. The valence-band top is the perfect cell's highest level, moved by r²SCAN's step from its k-point to the true top, and the gap of 5.6 eV is HSE06's by our DFT code. These values leave out spin–orbit coupling, which hardly changes the ground state's gap.", "As the Fermi level rises through the gap, the defect's charge goes from +3 to +1, then −1. (+3/+1) lies 1.29 eV above the valence-band top and 4.29 eV below the conduction-band bottom. It takes more than one electron at once, but there the charge +2 lies 0.04 eV higher, so near that a negative U isn't shown. (+1/−1) lies 1.51 eV above the valence-band top and 4.08 eV below the conduction-band bottom. It takes more than one electron at once, but there the charge 0 lies 0.07 eV higher, so near that a negative U isn't shown.", "Counting from the valence-band top, the study from r²SCAN's energies, in the same gap, has (+3/+2) at 1.17 eV; (+2/+1) at 1.21 eV; (+1/0) at 1.25 eV; (0/−1) at 1.47 eV.", "At a charge of −1, it has 3 Hf at 2.11 to 2.18 Å, 1 Zr at 2.12 Å and 2 O at 2.59 to 2.62 Å, where O had 3 Hf at 2.14 to 2.25 Å, 1 Zr at 2.18 Å and 2 O at 2.56 Å. At a charge of +1, it has 2 O at 1.56 to 2.66 Å, 1 Zr at 2.15 Å and 2 Hf at 2.27 Å, where O had 3 Hf at 2.14 to 2.25 Å, 1 Zr at 2.18 Å and 2 O at 2.56 Å (of which 1 Hf is now 2.37 Å away), and lies 0.3 Å off the site, and one O atom has moved 0.7 Å towards the defect's site. At a charge of +3, it has 2 O at 1.44 to 1.53 Å and 1 Zr at 2.36 Å, where O had 3 Hf at 2.14 to 2.25 Å, 1 Zr at 2.18 Å and 2 O at 2.56 Å (of which 3 Hf are now 2.47 to 3.53 Å away and 1 O is now 3.38 Å away), and lies 1.5 Å off the site, and one Zr atom has moved 1.2 Å away from the defect's site.", "At a charge of +2, HSE06 leaves a force of 0.7 eV/Å, net of any in the perfect cell, on an atom of a localised state that misses being stable by 0.04 eV, so that state might gain up to some tenths of an eV by relaxing.", "No charge more positive than +3 was calculated, though it may reach one, so a level may be missing. Only the nearest neighbours are listed, so longer bonds may be left out.", "HSE06 often makes so wide a gap too narrow, by a few tenths of an eV or, in the widest, by over 2 eV, so levels may lie further from one edge or both than is given, and one just inside the true gap may be missed."]}, "run_times": {"this_property": ["Our DFT code, r²SCAN single point (48 atoms, 3×3×3 k-mesh): 46 s on 4 vCPUs (Intel Xeon 6975P-C).", "Our DFT code, HSE06 single point with band energies (48 atoms, 12 k-points, bands at 3 k-points): 4.9 min on 32 vCPUs (AMD EPYC).", "Our DFT code, r²SCAN single point with band energies (48 atoms, 36 k-points, bands at 4 k-points): 65 s on 4 vCPUs (Intel Xeon 6975P-C).", "Our DFT code, r²SCAN DFPT Γ-point phonons, permittivity and Born charges with their ground state (48 atoms, 3×3×3 k-mesh, further k-points of its own for the field's response): 13 s on one H100 GPU.", "pydefect, finite-size charge corrections, 25 runs: 2 to 3 s each on 4 vCPUs, summing to 54 s.", "Its runs, timed or not, include those on the perfect crystal, and the semilocal search for the defect's structures."]}}